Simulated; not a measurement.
{"fragment": "CH3NCH", "formula": "C2H4N", "face": "IrSi(011)", "about": "Part of a network of reactions for the thermal atomic layer deposition of IrSi on itself. The slab was cut from the crystal at rev-vdW-DF2's lattice (a = 5.556, b = 3.295, c = 6.265 Å), and is 7.4 Å thick, with its lowest 50% of atoms held and Si outermost. In rev-vdW-DF2 it had the lowest surface energy, by only 1 to 3%, of 38 endings of 9 low-index faces that aren't polar, each in its smallest cell, at chemical potentials midway between those of the film's equilibria with its two neighbouring solids. In rev-vdW-DF2's tests of this slab with Cl, CO and an adatom, a finer k-mesh than the energies' moved an energy of adsorption by up to 0.03 eV (1.6%), and more held layers by 0.07 eV (4.1%), where the percentages are of those energies' mean size.", "method": "Plane-wave PAW DFT. rev-vdW-DF2 made the structures and vibrations, from starts that learned potentials proposed, and r²SCAN+rVV10, optB88-vdW and RPBE are single points on those structures. optB88-vdW is close kin to rev-vdW-DF2, so their agreement shows little, and RPBE has no dispersion, so it binds large fragments too weakly. A star marks what is adsorbed. Each fragment is alone in its cell on a clean face, where a film that grows is crowded and rough. Energies are electronic, with no zero-point energy unless they say so. The slab is Ir48Si48, with its lowest 48 atoms held, in a cell of 1.57 nm² by 25 Å, with a dipole correction. Its k-mesh is 2×2 shifted for structures and 2×2 shifted for energies, which are extrapolated from a Gaussian smearing of 0.2 eV. Each energy had a search for lower electronic states. rev-vdW-DF2's also tested for a magnet, and the other methods have spin only where it found one. Free molecules and solids were relaxed in rev-vdW-DF2 too, in cells and meshes of their own, and each method has one cutoff for them and the slab. Atoms count as bonded within 1.22 times the sum of their covalent radii plus 0.1 Å, and hollows of different stacking aren't told apart. Wavenumbers are with the slab held still, so by the reduced mass the stretch of a bond to one of its atoms is too low, by up to about half where that atom is much the lighter.", "search": "The learned potential PET-MAD relaxed 112 starts, which were made by docking it at random sites. It then tried 64 changes to the lowest. Another learned potential relaxed 144 more starts. DFT relaxed 4 of the proposed structures.", "known_errors": ["Against 9 binding energies of H, O and small molecules on Ru, Rh and Ir, derived from measurements, the mean absolute error was 0.33 eV (29% of the mean size) in rev-vdW-DF2, 0.49 (43%) in r²SCAN+rVV10, 0.33 (29%) in optB88-vdW and 0.29 (25%) in RPBE. In rev-vdW-DF2, all of them were too strong. RPBE's error is mostly that of NH₃ and two alkanes, which it binds too weakly or not at all. In rev-vdW-DF2, 7 differences between them of over 0.2 eV (0.61 on average) were 25% off, and 100% had the right sign. So rev-vdW-DF2 missed our pass mark (0.2 eV and 25%, with differences under 50% off and 85% right in sign). Trends between faces are barely tested. No measured case had a halogen, a precursor or a large ligand, or was on Mo or a compound.", "A random 75 early fragments were searched again, about three times as hard and from another seed. In rev-vdW-DF2 that found a state over 0.1 eV lower (3% of a mean formation energy) in 6 of them, by at most 0.8 eV. The larger ones among them had had about 50 to 65 starts on PET-MAD, where later ones have 112."], "first_starts_that_became_something_else_on_PET-MAD": {"CH3NC* + H*": 2}, "formation_energy_eV": {"reaction": "2 CH4(g) + NH3(g) → CH3NCH* + 3.5 H2(g)", "rev-vdW-DF2": 1.47, "r²SCAN+rVV10": 1.61, "optB88-vdW": 1.47, "RPBE": 2.42, "range": "0.95 eV, 55% of their mean size (0.14 eV without RPBE)", "signs": "agree"}, "in_rev-vdW-DF2": {"bonded": "C to 1 Ir and 1 Si; N to 1 Si", "bonds_to_the_slab_Å": {"C1–Ir(s)": [2.0], "C1–Si(s)": [2.43], "N3–Si(s)": [1.84]}, "own_bonds_Å": {"C1–H2": 1.1, "C1–N3": 1.31, "N3–C4": 1.45, "C4–H5": 1.1, "C4–H6": 1.1, "C4–H7": 1.1}, "bader_charge_e": -0.5, "bader_charges_e": {"C1": 0.44, "H2": 0.06, "N3": -1.44, "C4": 0.34, "H5": 0.03, "H6": 0.04, "H7": 0.04}, "work_function_eV": {"clean": 4.95, "with_it": 4.36}, "d_band_centre_of_the_bonded_atoms_when_clean_eV": -2.08, "largest_move_of_a_slab_atom_Å": 0.18, "poses_and_their_eV_above_it_on_the_structures_mesh": [["C to 1 Ir and 1 Si; N to 1 Si", 0.0], ["C to 1 Ir; N to 1 Si", 0.12], ["C to 1 Ir; N to 1 Si", 0.52], ["C to 1 Ir and 1 Si; N to 1 Ir and 1 Si", 0.71]], "structure_Å": "C1 0.00 0.00 1.26; H2 0.84 0.12 1.96; N3 -1.10 -0.57 1.70; C4 -1.31 -1.13 3.02; H5 -0.43 -0.94 3.65; H6 -1.48 -2.21 2.93; H7 -2.20 -0.67 3.48; Ir(s) -0.02 0.57 -0.66; Si(s) -2.05 -0.63 0.12"}, "run_times": ["a search for a fragment's poses with the learned potential PET-MAD (103 atoms): 516 s on 16 vCPUs (AMD EPYC).", "relaxations with a learned potential, and not DFT (103 atoms): 32 s on one shared H100.", "rev-vdW-DF2 relaxation of a slab, 5 runs (96 to 103 atoms): 55 to 815 s each on 16 vCPUs (AMD EPYC, Intel Xeon).", "rev-vdW-DF2 single point on a slab, with a search for lower electronic states, 3 runs (96 to 103 atoms): 29 to 266 s each on 16 vCPUs (AMD EPYC).", "r²SCAN+rVV10 single point on a slab, with a search for lower electronic states, 2 runs (96 to 103 atoms): 116 to 185 s each on 16 vCPUs (AMD EPYC).", "optB88-vdW single point on a slab, with a search for lower electronic states, 2 runs (96 to 103 atoms): 31 to 41 s each on 16 vCPUs (AMD EPYC).", "RPBE single point on a slab, with a search for lower electronic states, 2 runs (96 to 103 atoms): 21 to 28 s each on 16 vCPUs (AMD EPYC).", "rev-vdW-DF2 force constants of an adsorbate by finite differences in the DFT code, 2 runs (103 atoms): 440 to 865 s each on 16 vCPUs (AMD EPYC, Intel Xeon)."]}